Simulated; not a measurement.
{"formula": "KNbO3", "space_group": "Pm-3m", "property": "refractive index and optical absorption", "method": {"name": "r²SCAN by independent particles, moved to HSE06's gap, without excitons, local fields, phonons or spin–orbit coupling", "program": "dft", "known_error": "In our tests on 54 crystals with direct gaps over 1.2 eV, it missed the refractive index measured below the gap by 3% on average, while Abbe numbers were about a quarter too high, and absorption near the edge was often only half the measured."}, "notes": ["The onsets share the error of HSE06's gap. In our tests on 25 oxides of early transition metals to which it gave 2 to 4 eV, HSE06 missed the measured gap, mostly an edge of absorption, by 0.4 eV on average, and was usually too wide.", "The remaining notes are on the crystal's structure and ground state.", "A measured crystal that otherwise matches it is reported with a distortion to a lower symmetry, which the calculated one lacks.", "The gap in r²SCAN is typically 20 to 30% too narrow, by our tests."], "structure": {"cell": {"a": 3.996}, "sites": [["K", "1a", 0, 0, 0], ["Nb", "1b", 0.5, 0.5, 0.5], ["O", "3c", 0, 0.5, 0.5]], "relaxed_in": "r²SCAN", "starting_structure": "a calculated one from the Materials Project"}, "values": {"refractive_index_at_long_wavelengths": 2.26, "electronic_permittivity": 5.11, "refractive_index_at_589_nm": 2.37, "abbe_number": 14, "onset_of_direct_absorption_at_1_per_μm_eV": 3.54, "onset_above_band_gap_eV": 0.72, "onset_of_direct_absorption_at_10_per_μm_eV": 3.73, "direct_absorption_at_589_nm_per_μm": 0, "efficiency_of_an_ideal_solar_cell_0.5_μm_thick_by_direct_absorption_percent": 0.8}, "measured": ["The measured electronic permittivity is 4.69 (quoted by Wang et al., arXiv:cond-mat/9610124, 1996).", "Measured on KNbO3 (Amm2): refractive index 2.3.", "Measured on KNbO3 (Amm2): refractive index 2.2912 (single crystal, at 600 nm).", "Measured on KNbO3 (Amm2): refractive index 2.2 (single crystal, at 633 nm)."], "ground_state": {"method": "r²SCAN", "program": "dft", "energy_above_hull_meV_per_atom": 9, "magnetic_order": "none"}, "notes_on_the_results": {"notes": ["Every transition is moved up by 0.90 eV, which makes the least direct gap 3.53 eV, as in HSE06. The band gap in HSE06 is 2.83 eV, and without phonons nothing is absorbed between the two.", "The transition across r²SCAN's least direct gap, at Γ, is allowed: its Kane energy 2|p|²/m is 1.45 eV, as a mean over polarisations. Several states lie at each end, and the Kane energy is summed over those at one end.", "Up to 11 eV, the mean ε₂, smoothed by 0.1 eV, has peaks of 7.7 at 6.4 eV and 4.5 at 9.5 eV.", "Sunlight (AM1.5G) offers 2.9 mA/cm² above the band gap of 2.83 eV, of which a film 500 nm thick on a mirror, with no reflection at its front, absorbs 0.4 by direct transitions. With only the radiative loss of a perfect absorber with that gap, a film's efficiency would be 0.8%. With so indirect a gap a real film also absorbs with a phonon's help, as silicon does, and could be far more efficient.", "The remaining notes are on the crystal's structure and ground state.", "The crystal lies 9 meV per atom above another structure of this formula, a measured one (COD 2310011) in space group Amm2."]}, "run_times": {"this_property": ["HSE06 single point (5 atoms, 128 k-points): 4 s on 16 vCPUs (AMD EPYC).", "r²SCAN single point with independent-particle optics (5 atoms, 256 k-points, 40 bands, k·p interpolation between the k-points): 13 s on 4 vCPUs (AMD EPYC).", "r²SCAN single point with independent-particle optics (5 atoms, 256 k-points, 1 k-point for the optics, 14 empty bands): 4 s on 4 vCPUs (AMD EPYC).", "Together these used 2.2 vCPU-minutes."]}}